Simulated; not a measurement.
{"formula": "KAc2AlO5", "space_group": "I4/mcm", "property": "electric field gradients and quadrupole couplings", "method": {"name": "r²SCAN", "program": "dft", "known_error": "In our tests on 74 crystals, 83 quadrupole couplings of various elements lay typically 10% from the measured ones, and within 25% four times in five, though small ones can be far off."}, "notes": ["The gradients are for atoms at rest. Vzz is the tensor's principal value of largest size. A coupling is the size of eQVzz/h, for the isotope's tabulated quadrupole moment Q (Stone, IAEA, INDC(NDS)-0833, 2021). A site's number counts its element's sites in the structure's order.", "We haven't compared a gradient at Ac with measurement, so the known error doesn't cover it.", "The values leave out spin–orbit coupling.", "The remaining notes are on the crystal's structure and ground state.", "The gap in r²SCAN is typically 20 to 30% too narrow, by our tests.", "With spin–orbit coupling a gap in r²SCAN is usually too narrow, so it needn't be nearer the real one than the gap without."], "values": {"sites": {"K": {"Vzz_1e21_V_per_m2": -2.62, "asymmetry": 0.0, "isotope": "39K", "quadrupole_coupling_size_MHz": 3.82, "highest_NQR_line_MHz": 1.91}, "Al": {"Vzz_1e21_V_per_m2": -2.15, "asymmetry": 0.0, "Vzz_axis": "along c", "isotope": "27Al", "quadrupole_coupling_size_MHz": 7.61, "highest_NQR_line_MHz": 2.28}, "Ac": {"Vzz_1e21_V_per_m2": 25.1, "asymmetry": 0.28}, "O1": {"Vzz_1e21_V_per_m2": -0.59, "asymmetry": 0.0, "isotope": "17O", "quadrupole_coupling_size_MHz": 0.367, "highest_NQR_line_MHz": 0.11}, "O2": {"Vzz_1e21_V_per_m2": -2.09, "asymmetry": 0.51, "isotope": "17O", "quadrupole_coupling_size_MHz": 1.29, "highest_NQR_line_MHz": 0.37}}}, "structure": {"cell": {"a": 7.22, "c": 11.052}, "sites": [["K", "4a", 0, 0, 0.25], ["Al", "4b", 0, 0.5, 0.25], ["Ac", "8h", 0.1851, 0.6851, 0], ["O", "4c", 0, 0, 0], ["O", "16l", 0.1293, 0.6293, 0.3567]], "relaxed_in": "r²SCAN", "starting_structure": "a calculated one from the Alexandria database"}, "ground_state": {"method": "r²SCAN", "program": "dft", "energy_above_hull_meV_per_atom": 43, "magnetic_order": "none"}, "notes_on_the_results": {"notes": ["By Löwdin's projections, Al's p orbital along the axis of Vzz holds 0.47 electrons, and the two across it 0.44 each on average. These counts move charge from anions to cations, so they compare only between sites with like neighbours, and to about 0.03 electron. In our tests an imbalance of under 0.2 electron followed the gradient poorly."]}, "run_times": {"this_property": ["r²SCAN single point with electric field gradients (18 atoms, 5×5×5 k-mesh): 27 s on 4 vCPUs (Intel Xeon).", "r²SCAN single point (18 atoms, 5×5×5 k-mesh): 36 s on 4 vCPUs (Intel Xeon).", "Together these used 4.2 vCPU-minutes."]}}